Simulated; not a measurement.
{"formula": "Rb2TlAg2Br7", "space_group": "I4/mmm", "property": "Bader charges", "method": {"name": "r²SCAN+rVV10, with Bader's analysis of the density", "program": "our DFT code", "known_error": "In our tests on over 100 crystals, our DFT code's and VASP's mean charges of an element differed by 0.01 e in the median, and by about 0.3 e at most, in perchlorates, where our DFT code's match a calculation with all the electrons."}, "notes": ["Sites are numbered by element in the order of the structure's list, and are given only where an element's atoms differ by 0.05 e or more.", "A Bader charge is not an oxidation state: in a salt it's usually smaller, and in an alloy it also counts how the atoms share the space.", "Our own script averages the atoms' charges, and gives any maximum of the density on a bond between two like atoms of a non-metal or metalloid to those atoms.", "Electrons between the atoms, as in an electride, count as an atom's unless the density has a maximum there.", "The values leave out spin–orbit coupling."], "caution": "The crystal's structure or ground state is in some doubt; see the notes after the results.", "values": {"mean_charges_e": {"Rb": 0.86, "Tl": 0.76, "Ag": 0.64, "Br": -0.54}, "charges_of_unlike_sites_e": {"Br1": -0.41, "Br2": -0.67, "Br3": -0.51}, "mean_basin_volumes_Å3": {"Rb": 29.7, "Tl": 32.0, "Ag": 16.5, "Br": 35.8}}, "structure": {"cell": {"a": 5.308, "c": 27.083}, "sites": [["Rb", "4e", 0, 0, 0.1783], ["Tl", "2a", 0, 0, 0], ["Ag", "4e", 0, 0, 0.4022], ["Br", "2b", 0, 0, 0.5], ["Br", "4e", 0, 0, 0.3033], ["Br", "8g", 0, 0.5, 0.0911]], "relaxed_in": "r²SCAN+rVV10", "starting_structure": "a calculated one from the Alexandria database"}, "ground_state": {"method": "r²SCAN+rVV10", "program": "our DFT code", "energy_above_hull_meV_per_atom": 34, "magnetic_order": "none"}, "notes_on_the_results": {"notes": ["The remaining notes are on the crystal's structure and ground state.", "In our runs, under 1% of the halogen-rich crystals that began from a measured structure were metals without moments. So the real crystal may distort, split its valences or take moments, and have a gap, though HSE06 seldom opened one in such a metal's own structure."]}, "run_times": {"this_property": ["Our DFT code, r²SCAN+rVV10 single point with Bader charges (12 atoms, 256 k-points): 17 s on 16 vCPUs (Intel Xeon)."]}}